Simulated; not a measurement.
{"formula": "Sc4FeIr3", "space_group": "I4/mmm", "property": "plasma frequency and Fermi velocity", "method": {"name": "r²SCAN", "program": "The DFT code and BoltzTraP2 26.3.1", "known_error": "In our tests on 28 metals, its plasma frequencies missed the measured ones by 13% in the median and were mostly too high, most of all in the magnets Fe and FeSn, at 1.7 and 2.6 times the measured."}, "notes": ["BoltzTraP2 interpolated the bands from 348 irreducible k-points. The sums over the Fermi surface are at 300 K, without spin–orbit coupling, averaged over magnetic domains. The plasma frequency is Drude's, unscreened. All electrons are taken to have one mean free path λ, which isn't calculated. Correlations that make electrons heavier are left out.", "These are the figures of the magnetic order that is given, and can change much with that order.", "The remaining notes are on the crystal's structure and ground state.", "r²SCAN puts the magnetic metals Cr, Fe and Co too low in energy beside many of their compounds, so one that has been made can seem unstable, most of all where that element is among its competing phases.", "r²SCAN can give a metal moments that are too large, or that the real one lacks, and can choose the wrong order."], "structure": {"cell": {"a": 4.484, "c": 13.204}, "sites": [["Sc", "8g", 0, 0.5, 0.1259], ["Fe", "2a", 0, 0, 0], ["Ir", "2b", 0, 0, 0.5], ["Ir", "4e", 0, 0, 0.2492]], "relaxed_in": "r²SCAN", "starting_structure": "a calculated one from the Alexandria database"}, "values": {"plasma_frequency_eV": 3.39, "rms_fermi_velocity_1e5_m_per_s": 5.5, "resistivity_times_mean_free_path_1e-16_ohm_m2": 26.1, "lowest_plasma_frequency_eV": 3.12, "highest_plasma_frequency_eV": 3.86, "resistivity_times_mean_free_path_along_best_axis_1e-16_ohm_m2": 24.3, "resistivity_times_mean_free_path_along_worst_axis_1e-16_ohm_m2": 27.0}, "ground_state": {"method": "r²SCAN", "program": "dft", "energy_above_hull_meV_per_atom": 48, "magnetic_order": "antiferromagnetic"}, "notes_on_the_results": {"notes": ["The plasma frequency is 3.12 eV in the ab plane and 3.86 along c, with a root mean square of 3.39. On their own k-mesh, these sums have 0.24 states per eV and atom at the Fermi level.", "The resistivity times λ is 27.0 × 10⁻¹⁶ Ω m² in the ab plane and 24.3 along c, with a harmonic mean of 26.1."]}, "run_times": {"this_property": ["r²SCAN single point with band energies, 5 runs (16 atoms, 320 k-points, spin-polarised): from 28 s (bands at 60 k-points) to 85 s (bands at 320 k-points) on 16 vCPUs (AMD EPYC), summing to 4.7 min.", "BoltzTraP2, band interpolation and Boltzmann transport, 3 runs (16 atoms): from 6 s (18 bands, 60 irreducible k-points) to 10 s (18 bands, 348 irreducible k-points) on 4 vCPUs (AMD EPYC), summing to 23 s.", "Together these used 77 vCPU-minutes."]}}